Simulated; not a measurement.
{"formula": "CaAuAl3", "space_group": "I4mm", "property": "optical response and colour of a metal", "method": {"name": "r²SCAN", "program": "dft", "known_error": "In our tests on 21 metals, its reflectance near 633 nm missed the measured one by 4 percentage points in the median, but by 19 to 28 in copper, TiN and AuAl₂, and in an earlier test by 38 in VN."}, "notes": ["The spectrum is that of independent particles, without local fields or spin–orbit coupling. The free electrons' damping isn't calculated, but taken as 0.1 eV. The transitions between bands are smeared by 0.1 eV, and their lifetimes, which would smooth peaks and dips, are left out.", "A reflectance is a flat surface's at normal incidence, and the colour is that of its mirror reflection in daylight. They and ε are means over polarisations. The film is free-standing and has that mean ε, and the sunlight is AM1.5G. The sphere is far smaller than the wavelength, and a value for a range is a mean over photon energy. The dip is the lowest clear local minimum from 390 to 750 nm, and its place is only rough.", "r²SCAN puts the filled d bands of Au too high, so any transitions from them begin too low, in a true metal by some tenths of an eV.", "The lowest plasmon is taken as the first energy at which ε₁ rises through zero with an ε₂ under 2, or under 5 if that zero is sharp. The strongest peak of energy loss can lie far higher. Over 8 eV ε₁ often grazes zero, so the plasmon can be many eV wide, and another zero could have counted. Its energy hasn't been tested against measurement."], "structure": {"cell": {"a": 4.182, "c": 11.517}, "sites": [["Ca", "2a", 0, 0, 0], ["Au", "2a", 0, 0, 0.3903], ["Al", "2a", 0, 0, 0.6095], ["Al", "4b", 0, 0.5, 0.2547]], "relaxed_in": "r²SCAN", "starting_structure": "a calculated one from the Materials Project"}, "values": {"unscreened_plasma_energy_of_free_electrons_eV": 5.58, "polarisation_of_plasmon_and_onset": "none, as they are those of the mean ε", "lowest_plasmon_eV": 12.55, "interband_onset_eV": null, "reflectance_percent": {"450 nm": 58, "550 nm": 59, "633 nm": 59, "650 nm": 58}, "permittivity_at_633_nm": {"ε1": -0.85, "ε2": 26}, "dip_in_reflectance": {"wavelength_nm": 420, "reflectance_percent": 56}, "interband_ε2": {"0.5 eV": 34, "0.75 eV": 17, "1 eV": 19, "1.25 eV": 23, "1.5 eV": 19, "2 eV": 25, "3 eV": 16, "5 eV": 4.0}, "plasmonic_quality_−ε1/ε2_at_633_nm": 0.03, "colour_CIELAB": {"L*": 81, "a*": 1, "b*": 1, "C*": 1}, "sunlight_absorbed_by_an_opaque_piece_percent": 39, "daylight_through_a_10_nm_film_percent": 20, "width_of_hyperbolic_range_eV": 0.0, "absorption_of_a_small_sphere_in_water_um2_per_um3": {"400 to 700 nm": 13, "700 to 1350 nm": 6.2}, "mean_interband_ε2_from_800_to_2500_nm": 21}, "ground_state": {"method": "r²SCAN", "program": "dft", "energy_above_hull_meV_per_atom": 0, "magnetic_order": "none"}, "notes_on_the_results": {"notes": ["The free electrons' plasma energy is 5.58 eV (5.5 across c and 5.7 along c). The mean ε₁ first rises through zero at 1.48 eV, but with an ε₂ of 20 that is too damped to count as a plasmon. The lowest zero that is sharp, or has little loss, is the plasmon at 12.55 eV.", "Up to 8 eV, the mean ε₂ of the transitions between bands has a local peak of 25 at 1.9 eV. It is already over 1 at 0.3 eV, the lowest energy that is looked at, so no onset is given. A clear window, in which it stays under 1 just above the plasmon, is looked for only where the plasmon lies under 5 eV.", "At 633 nm, by axis, ε is −5.7 + 27i across c and 8.8 + 23i along c. Depending on the polarisation, it reflects 62% across c and 51% along c, a contrast of 11 points.", "Between 0.5 and 5 eV, a small sphere of it in water absorbs with its most prominent peak at 1.48 eV, where its cross-section for each volume is 8.3 μm² per μm³ and ε is 0.46 + 12i for the polarisation that absorbs most. By 5 eV that cross-section has risen further, to 120. The sphere's plasmon needs ε₁ near −3.5 and a small ε₂.", "From 1.77 eV to 2.30 eV, ε₁ is negative for one polarisation and positive for another. But to count as hyperbolic it has to be larger in size than ε₂ in both, and no such range is 0.05 eV wide. Within that stretch it comes nearest at 2.03 eV, where ε is −7.1 + 25i across c and 6.9 + 24i along c."]}, "run_times": {"this_property": ["r²SCAN single point with independent-particle optics (5 atoms, 576 k-points, 35 empty bands): 5.7 min on 4 vCPUs (AMD EPYC)."]}}